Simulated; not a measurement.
{"formula": "Rb2NiPd3F12", "space_group": "C2", "property": "effective masses", "method": {"name": "r²SCAN+U without spin–orbit coupling or phonons, as the bare bands' conductivity masses, averaged over each edge's carriers at 300 K", "program": "The DFT code and BoltzTraP2 26.3.1"}, "notes": ["A carrier's mass is the harmonic mean over directions.", "The distance to the next band is the least at one k-point, among the states within 0.1 eV of the edge.", "The moments are held in their order, which a real crystal may have lost at 300 K. Another order, even of nearly the same energy, can halve or double a heavy mass.", "Values are capped at 50 mₑ. A heavier mass is only rough, and the interpolation's noise can make it far too light.", "These masses can depend strongly on the U, and with the same U two codes differed by a quarter in one of our tests. Real carriers in such a crystal may hop as small polarons, which are left out.", "The remaining notes are on the crystal's structure and ground state.", "r²SCAN+U can choose the wrong magnetic order, or give one to a crystal that really has none."], "caution": "Some of these results are doubtful; see the notes after them.", "values": {"electron_mass_mₑ": 9.4, "electron_masses_by_direction_mₑ": {"at 21° from the normal to the ab plane": 3.5, "along [10−1]": 40, "along b": "over 50"}, "electron_density_of_states_mass_mₑ": 12, "effective_density_of_conduction_states_at_300_K_per_cm3": 1.1e+21, "distance_to_the_next_conduction_band_of_its_spin_eV": 0.01, "hole_mass_mₑ": 3.1, "hole_masses_by_direction_mₑ": {"along b": 1.1, "at 9° from the normal to the ab plane": 17, "at 9° from a": "over 50"}, "hole_density_of_states_mass_mₑ": 6.6, "effective_density_of_valence_states_at_300_K_per_cm3": 4.3e+20, "distance_to_the_next_valence_band_of_its_spin_eV": 0.02}, "structure": {"cell": {"a": 12.549, "b": 7.907, "c": 7.262, "beta": 125.13}, "sites": [["Rb", "4c", 0.1323, 0, 0.9107], ["Ni", "2a", 0, 0.5448, 0], ["Pd", "2b", 0, 0.5449, 0.5], ["Pd", "4c", 0.2496, 0.2956, 0.4987], ["F", "4c", 0.0903, 0.5514, 0.8524], ["F", "4c", 0.1157, 0.7383, 0.1855], ["F", "4c", 0.1185, 0.3553, 0.1839], ["F", "4c", 0.1304, 0.7583, 0.5891], ["F", "4c", 0.1331, 0.3356, 0.5931], ["F", "4c", 0.1715, 0.0455, 0.3932]], "relaxed_in": "r²SCAN+U (U = 2.4 eV on Ni)", "starting_structure": "a calculated one from the Alexandria database"}, "ground_state": {"method": "r²SCAN+U", "program": "dft", "energy_above_hull_meV_per_atom": 43, "magnetic_order": "antiferromagnetic", "kind_of_order_is_decided_in_this_method": false}, "notes_on_the_results": {"notes": ["Electrons: 3.54 mₑ at 21° from the normal to the ab plane, 40.1 along [10−1] and 94 along b, with a harmonic mean of 9.44. Their density-of-states mass, with all bands and valleys, is 12.1 mₑ. At the edge's own wavevector, the next band of its spin lies 0.19 eV higher. Among the states within 0.1 eV of the edge, that vertical distance falls to about 0.01 eV.", "Holes: 1.13 mₑ along b, 17.2 at 9° from the normal to the ab plane and 80 at 9° from a, with a harmonic mean of 3.13. Their density-of-states mass, with all bands and valleys, is 6.63 mₑ. At the edge's own wavevector, the next band of its spin lies 0.07 eV lower. Among the states within 0.1 eV of the edge, that vertical distance falls to about 0.02 eV.", "HSE06 puts a band edge in another valley, so the masses may differ from these.", "The gap of these bands, 0.87 eV, is well under HSE06's, 2.51, but HSE06 can overstate the gaps of such compounds, so either may be the nearer.", "The magnetic cell is twice as large as the crystal's primitive cell. That folds the bands, so the next band can be the same one, brought from another wavevector.", "The remaining notes are on the crystal's structure and ground state.", "The crystal's relaxation began in space group R-3m with 18 atoms in the primitive cell, and didn't keep that symmetry.", "The magnetic order is undecided, since the lowest states are too close to rank with confidence.", "Against the structure on which the magnetic orders were first compared, the lowest one's relaxation strains the crystal by up to 5.0% and shifts atoms by up to 0.33 Å.", "The crystal has moments on Pd, which has no U, and in our tests on such compounds the gap in r²SCAN+U was typically a third of HSE06's."], "on_the_method": {"known_error": "We have no test on magnets or on bands as narrow as its electrons' and holes', whose masses depend strongly on the functional and the U, and whose real carriers often hop as small polarons."}}, "run_times": {"this_property": ["r²SCAN+U single point with band energies, 6 runs (36 atoms, 72 k-points, spin-polarised): from 67 s (bands at 2 k-points) to 10 min (bands at 320 k-points) on 16 vCPUs, summing to 26 min.", "BoltzTraP2, band interpolation and Boltzmann transport (36 atoms, 12 bands, 481 irreducible k-points): 3 s on 4 vCPUs (AMD EPYC).", "Together these used 7.0 vCPU-hours."]}}